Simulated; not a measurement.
{"property": "adsorption energy", "adsorbate": "WF6", "adsorbate_name": "tungsten hexafluoride", "adsorbate_formula": "F6W", "surface": "bare Al(111)", "series": ["Adsorption of compounds of W on bare Al(111), changing the ligands", "Adsorption of the compounds MF6 on bare Al(111), changing the central atom M", "Adsorption of WF6 on the close-packed faces of bare metals, changing the metal"], "definition": "The energy of the slab with one adsorbate, less those of the relaxed clean slab and the free adsorbate, so that a negative one means binding. It has no zero-point, thermal or spin–orbit term.", "method": "Plane-wave PAW DFT in our DFT code, with a dipole correction and Gaussian smearing of 0.2 eV, extrapolated to none. r²SCAN+rVV10 relaxed the slabs at a cutoff of 570 eV with a shifted 2×2 mesh, and their energies are single points with a Γ-centred 3×3 mesh. rev-vdW-DF2 and vdW-DF2 each relaxed the lowest structure and its references again, with no search of its own (so a looser form may be lower in it) and with the slab scaled to its own lattice, at 510 eV (570 for vdW-DF2). VASP 6.6.1 repeated the main single points at 600 eV, from two starts of the spins and with a free moment. Its slabs had real-space projectors, and each of their starts began with a rough run in RPBE. The free adsorbate is in a box, at Γ with 0.01 eV of smearing. Our DFT code's cutoffs are the middle of a smooth edge, and its single points have its search for lower electronic states. Its runs with the adsorbate are spin-polarised, with a free moment.", "slab": "The slab was cut from the bulk crystal, with 4 atomic layers. The lowest 2 are held at the bulk's places. Its cell has 64 Al, and one adsorbate on one side, which is 0.91 per nm².", "search": "The learned potential PET-MAD with D3 and another learned potential proposed poses from 240 starts and 48 further moves. DFT took a few steps in 12 trials, and went on to relax 5. The search was for the whole molecule, and didn't look for its reactions, whose products may lie much lower. DFT also started from the structure that was found for MoF6 on the same slab, with its metal replaced. Starts were put in contact, so a barrier may lie between the gas and a structure here.", "known_errors": "Against 16 measured energies of NH₃ and small organic molecules on Cu, Ag, Au and Pt, r²SCAN+rVV10 failed our check. It missed them by 0.22 eV on average (31% of their mean), always binding too strongly, and changes between like cases by 0.22 eV (42%). The other methods' errors in the energies were 11% in rev-vdW-DF2, 34% in vdW-DF2 and 55% in RPBE (4 cases). None of those adsorbates had F or W. Against the RPA on its own structures, on Cu, Ru, Mo and TiN, r²SCAN+rVV10 bound molecules more strongly by 0.42 eV on average (44%, in 38 cases), and atoms and radicals by 0.45 eV (12%, in 17). rev-vdW-DF2 did so by 21% and 13%. In 70 random cases, two searches that were at least as thorough as this one differed by over 0.05 eV in five (by up to 1.2 eV, or about 50%), and in a sixth only one of them found a minimum with the molecule whole. So a lower structure is missed in a few per cent or more. In 25 cases, 1.3 to 2 times the area moved the energy by 0.02 eV on average (1%), and 0.19 at most. On ten metallic faces two more held layers moved CO's and O's energies by 0.06 eV on average (2%), and by 0.13 at most.", "adsorption_energy_eV": {"r²SCAN+rVV10": -1.6, "rev-vdW-DF2": -1.29, "vdW-DF2": -1.73, "r²SCAN+rVV10 in VASP": -1.64}, "agreement": "The 3 functionals agree on the sign. They span 0.44 eV, or 27% of r²SCAN+rVV10's value.", "log10_of_the_desorption_rate_per_s": {"about": "Only an estimate, which takes the binding energy for the barrier. Its prefactor of 1e16 per second is assumed, and could be off by two or three powers of ten. Each 0.1 eV of error in the energy is about another, and r²SCAN+rVV10 mostly binds too strongly, so the true rate is probably higher, and may lie outside the range. A reaction may come first.", "150 °C": {"r²SCAN+rVV10": -3, "range_over_the_functionals": [-5, 1]}, "300 °C": {"r²SCAN+rVV10": 2, "range_over_the_functionals": [1, 5]}}, "in_r²SCAN+rVV10": {"geometry": {"about": "A bond here is a distance within 0.4 Å of the sum of two covalent radii, or 0.3 Å with H.", "binding": "3 of its F are each bonded to 1 Al of the surface.", "bonds_to_the_surface": {"adsorbate F (which had bonds to 1 W) to surface Al": {"ang": [1.84, 1.84, 1.86], "bond_index_ICOBI": [0.36, 0.36, 0.34]}}, "height_of_its_lowest_F_over_the_outermost_Al_ang": 2.01, "its_most_changed_bonds_free_and_adsorbed_ang": {"W–F": [[1.838, 2.088], [1.838, 2.088], [1.838, 2.044], [1.838, 1.869]]}, "largest_move_in_the_slab_but_for_H_ang": {"Al": 0.2}, "shortest_distance_to_its_periodic_images_ang": 8.36}, "parts_of_the_energy_eV": {"straining_the_slab": 0.15, "straining_the_adsorbate": 2.3, "joining_the_two_in_those_shapes": -4.05}, "rVV10's_term_within_the_whole_eV": -0.25, "bader_charges_e": {"warning": "Some basins in these runs were ill defined or lay off the nuclei, so these charges are less sure than usual.", "net_on_the_adsorbate's_atoms": -1.68, "at_its_closest_bonds_before_and_after": {"adsorbate F (which had bonds to 1 W)": [-0.58, -0.87], "surface Al": [0.01, 0.63]}}, "dipole_of_the_free_adsorbate_debye": 0.0, "work_function_clean_and_covered_eV": [4.17, 5.09], "moments_muB": {"free_adsorbate": 0.0, "clean_slab": 0.0, "slab_with_the_adsorbate": 1.65, "of_which_on_the_adsorbate_by_hirshfeld": 1.65}, "other_relaxed_structures": [{"binding": "Its W is bonded to 1 Al of the surface; 3 of its F are each bonded to 1 Al of the surface.", "closest_bonds": ["adsorbate W (which had bonds to 6 F) to surface Al, 2.70 Å", "adsorbate F (which had bonds to 1 W) to surface Al, 1.79 Å"], "spin": "Unlike the main structure, this one was calculated without spin, and wasn't tested for a magnetic state.", "energy_from_the_same_zero_eV": -1.3}, {"binding": "It is split into F5W (bonded to the surface's Al) and F (bonded to the surface's Al). Within the adsorbate 1 W–F bond opened.", "spin": "Unlike the main structure, this one was calculated without spin, and wasn't tested for a magnetic state.", "energy_from_the_same_zero_eV": -1.57}], "structure": {"about": "In Å, from the slab's nearest atom, with z along the outward normal.", "cell_ang": [[11.281, 0.0, 0.0], [-5.641, 9.77, 0.0], [0.0, 0.0, 28.0]], "adsorbate": ["W -1.43 0.88 3.17", "F -2.85 1.60 4.14", "F -0.11 -0.03 1.83", "F -1.48 -0.68 4.19", "F 0.07 1.74 3.81", "F -2.77 0.10 1.84", "F -1.55 2.48 1.83"], "nearest_atoms_of_the_slab": ["Al 0.00 0.00 0.00", "Al -1.47 2.55 -0.01", "Al -2.93 0.01 -0.02", "Al -4.31 2.49 -0.25", "Al -1.47 -2.43 -0.26", "Al -2.89 4.95 -0.24", "Al 1.37 -2.43 -0.24", "Al -0.06 4.94 -0.24", "Al 2.79 0.03 -0.23", "Al 1.36 2.49 -0.24", "Al -4.30 -2.41 -0.23", "Al -5.72 0.03 -0.22"]}}, "as_the_other_functionals_relaxed_it": {"rev-vdW-DF2": {"lattice_longer_by_percent": 1.3, "bond_from_its_F_to_Al_ang": 1.88}, "vdW-DF2": {"lattice_longer_by_percent": 2.6, "bond_from_its_F_to_Al_ang": 1.86}}, "orbital_levels_from_the_vacuum_eV": {"about": "An empty level within 1.2 eV of the vacuum is left out.", "r²SCAN+rVV10": {"free_adsorbate": {"highest_filled": -11.17, "lowest_empty": -5.23}}}, "runs_below": "They are those on the slab with its adsorbate, and any that ran out of memory. The references' had like inputs, and are left out with their warnings. The first steps were stopped after six on purpose, which our DFT code can call a failure.", "run_times": ["relaxations with a learned potential, and not DFT (71 atoms): 26 s on one shared H100.", "search for poses with the learned potential PET-MAD-S 1.6.0 and D3 (71 atoms): 484 s on 16 vCPUs (Intel Xeon).", "r²SCAN+rVV10 first steps from several poses in our DFT code, 4 runs (71 atoms): 130 to 279 s each on 8 vCPUs (AMD EPYC, Intel Xeon).", "r²SCAN+rVV10 relaxation in our DFT code, 3 runs (71 atoms): 48 to 252 s each on 8 vCPUs (AMD EPYC).", "run in our DFT code that needed more memory: 437 s on 8 vCPUs (AMD EPYC).", "r²SCAN+rVV10 single point in our DFT code (71 atoms): 982 s on 16 vCPUs (Intel Xeon).", "r²SCAN+rVV10 single point in our DFT code, 2 runs (71 atoms): 122 to 154 s each on 8 vCPUs (AMD EPYC).", "rev-vdW-DF2 relaxation in our DFT code (71 atoms): 199 s on 8 vCPUs (Intel Xeon).", "rev-vdW-DF2 single point in our DFT code (71 atoms): 691 s on 8 vCPUs (Intel Xeon).", "vdW-DF2 relaxation in our DFT code (71 atoms): 230 s on 8 vCPUs (Intel Xeon).", "vdW-DF2 single point in our DFT code (71 atoms): 771 s on 8 vCPUs (Intel Xeon)."]}